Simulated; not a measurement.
{"formula": "N2H3I3", "space_group": "P2_1/m", "property": "effective masses", "method": {"name": "r²SCAN+rVV10 without spin–orbit coupling or phonons, as the bare bands' conductivity masses, averaged over each edge's carriers at 300 K", "program": "The DFT code and BoltzTraP2 26.3.1"}, "notes": ["A carrier's mass is the harmonic mean over directions.", "The distance to the next band is the least at one k-point, among the states within 0.1 eV of the edge.", "Spin–orbit coupling on its heavy atoms can change the masses markedly.", "Coordinates of k are in the reciprocal axes of the conventional cell."], "caution": "Some of these results are doubtful; see the notes after them.", "structure": {"cell": {"a": 6.213, "b": 7.51, "c": 7.032, "beta": 98}, "sites": [["N", "2e", 0.0469, 0.25, 0.8193], ["N", "2e", 0.5448, 0.25, 0.2633], ["H", "2e", 0.3907, 0.25, 0.2967], ["H", "4f", 0.4343, 0.6398, 0.8161], ["I", "2a", 0, 0, 0], ["I", "2e", 0.3657, 0.25, 0.7363], ["I", "2e", 0.8166, 0.25, 0.5532]], "relaxed_in": "r²SCAN+rVV10", "starting_structure": "a measured one from the Crystallography Open Database"}, "values": {"electron_mass_mₑ": 0.66, "electron_masses_by_direction_mₑ": {"along b": 0.42, "at 22° from the normal to the bc plane": 0.75, "at 15° from [10−1]": 1.2}, "electron_density_of_states_mass_mₑ": 1.1, "effective_density_of_conduction_states_at_300_K_per_cm3": 2.8e+19, "conduction_bottom_at": "near k = (0.27, 0, 0.2)", "distance_to_the_next_conduction_band_eV": 1.29, "hole_mass_mₑ": 0.67, "hole_masses_by_direction_mₑ": {"along b": 0.42, "at 10° from [10−1]": 0.85, "at 17° from [101]": 1.1}, "hole_density_of_states_mass_mₑ": 0.72, "effective_density_of_valence_states_at_300_K_per_cm3": 1.5e+19, "valence_top_at": "zone-boundary point k = (0.5, 0, −0.5)", "distance_to_the_next_valence_band_eV": 0.64}, "ground_state": {"method": "r²SCAN+rVV10", "program": "dft", "energy_above_hull_meV_per_atom": 397, "magnetic_order": "none"}, "notes_on_the_results": {"notes": ["The gap of these bands, 0.82 eV, is well under HSE06's with spin–orbit coupling, 1.45, so their edges may be other states than the real ones, or have other shapes.", "The remaining notes are on the crystal's structure and ground state.", "At its size, the gap in r²SCAN+rVV10 is typically 20 to 40% too narrow, by our tests, and can be under half the real one."], "on_the_method": {"known_error": "These bands' gap is far from HSE06's, which our tests don't cover, and a light band's mass can then be off by a factor of two or more."}}, "run_times": {"this_property": ["r²SCAN+rVV10 single point with band energies, 7 runs (16 atoms, 72 k-points): from 9 s (bands at 168 k-points) to 29 s (bands at 251 k-points) on 16 vCPUs, summing to 2.0 min.", "BoltzTraP2, band interpolation and Boltzmann transport (16 atoms, 2 bands, 690 irreducible k-points): 29 s on 4 vCPUs (Intel Xeon).", "Together these used 34 vCPU-minutes."]}}